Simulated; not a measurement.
{"formula": "Pa2O2SeS2", "space_group": "R-3m", "property": "one free layer's structure and bands, and the energy to peel it off the crystal", "method": {"name": "r²SCAN+rVV10, with HSE06 for the gap that is marked so", "program": "dft", "known_error": "In our tests its exfoliation energies lay within the wide scatter of measurements for three crystals and 35% under the one measurement for a fourth, the gaps of 11 monolayers were on average a fifth narrower than tunnelling spectra give on a substrate (which itself narrows them), and the ionisation energies of three dichalcogenides were within 0.15 eV of the usual values on a substrate, so that with the narrow gaps their affinities came out 0.4 to 0.6 eV too large, while wide-gap BN's ionisation energy was 1.5 eV too small. Those tests were all without HSE06."}, "notes": ["The layer's other figures leave out spin–orbit coupling.", "The shortest contact between the crystal's layers is S–S.", "The layer was relaxed with about 14 Å of vacuum between its images, keeping its symmetry, and wasn't tested for distortions or unstable vibrations. Its cell is converged to about 0.3% by its stress, with any steps made between relaxations in fixed cells.", "The space group and the ground state are the bulk crystal's, as are the sizes of the errors in the later notes, though their warnings about the method hold for the layer too.", "The remaining notes are on the crystal's structure and ground state.", "Few compounds of Pa have been made, so a missing competing phase is likelier than usual.", "With spin–orbit coupling a gap in r²SCAN+rVV10 is usually too narrow, so it needn't be nearer the real one than the gap without."], "caution": "Some of these results are doubtful; see the notes after them.", "structure": {"free_layer": {"layer_group_in_its_standard_setting": "p-3m1", "cell": {"a": 3.832, "b": 3.832, "gamma": 120.0}, "columns": ["element", "x", "y", "height_Å"], "atoms": [["Pa", 0.6667, 0.3333, -2.259], ["Pa", 0.3333, 0.6667, 2.259], ["O", 0.3333, 0.6667, -2.05], ["O", 0.6667, 0.3333, 2.05], ["Se", 0.0, 0.0, 0.0], ["S", 0.0, 0.0, -3.894], ["S", 0.0, 0.0, 3.894]], "relaxed_in": "r²SCAN+rVV10"}, "bulk_crystal": {"cell": {"a": 3.832, "c": 32.101}, "sites": [["Pa", "6c", 0, 0, 0.4036], ["O", "6c", 0, 0, 0.2695], ["Se", "3a", 0, 0, 0], ["S", "6c", 0, 0, 0.1212]], "relaxed_in": "r²SCAN+rVV10", "starting_structure": "a calculated one from the Alexandria database"}}, "values": {"exfoliation_energy_meV_per_Å2": 20.5, "exfoliation_energy_meV_per_atom": 37, "layer_band_gap_eV": 0.97, "layer_gap_is_direct": true, "layer_valence_top_at": "Γ", "layer_conduction_bottom_at": "Γ", "layer_band_gap_hse06_eV": 1.58, "layer_band_gap_with_spin_orbit_eV": 0.65, "layer_ionisation_energy_eV": 6.32, "layer_electron_affinity_eV": 5.35, "layer_magnetic_order": "none", "layer_thickness_between_outermost_nuclei_Å": 7.79, "layer_strain_when_freed_percent": 0.0, "layer_spacing_in_the_crystal_Å": 10.7, "shortest_contact_between_layers_Å": 3.66}, "ground_state": {"method": "r²SCAN+rVV10", "program": "dft", "energy_above_hull_meV_per_atom": 18, "magnetic_order": "none"}, "notes_on_the_results": {"notes": ["Where the edges lie is less sure than the gap, since other valleys may come close.", "In HSE06, by the DFT code, at the same positions and without spin–orbit coupling, the layer's gap is 1.58 eV, direct or nearly so. Spin–orbit coupling, which is left out, may narrow this gap, as it does those of UO₃'s forms by 0.4 to 1.0 eV (Wei et al., 2025). Without it, HSE06's gaps for four of those are 0.3 to 1.3 eV wider than the measured ones. The crystal's gap in HSE06 is 1.49 eV.", "In the DFT code's r²SCAN+rVV10, the layer's gap is 0.65 eV with spin–orbit coupling and 0.97 eV without.", "The remaining notes are on the crystal's structure and ground state.", "At its size, the gap in r²SCAN+rVV10 is typically 20 to 40% too narrow, by our tests, and can be under half the real one."]}, "run_times": {"this_property": ["r²SCAN+rVV10 single point, 6 runs (7 atoms): from 7 s (64 k-points, cell with vacuum) to 13 s (256 k-points) on 4 vCPUs, summing to 60 s.", "r²SCAN+rVV10 single point (7 atoms, 256 k-points): 5 s on 16 vCPUs (AMD EPYC).", "r²SCAN+rVV10 relaxation in a fixed cell, 2 runs (7 atoms, 64 k-points, cell with vacuum): 15 s (4 steps) and 23 s (6 steps) on 4 vCPUs (Intel Xeon).", "r²SCAN+rVV10 single point with band energies, 6 runs (7 atoms, 64 k-points, cell with vacuum): from 8 s (bands at 8 k-points) to 18 s (bands at 60 k-points) on 4 vCPUs, summing to 70 s.", "HSE06 single point with band energies, 2 runs (7 atoms, 98 k-points): 46 s (bands at 3 k-points) and 80 s (bands at 1 k-point, cell with vacuum) on 16 vCPUs (AMD EPYC).", "r²SCAN+rVV10+SOC single point with band energies, 2 runs (7 atoms, 98 k-points, cell with vacuum): 10 s (bands at 9 k-points) and 18 s (with a search for the band edges over many further k-points) on 16 vCPUs (Intel Xeon).", "Together these used 54 vCPU-minutes."]}}